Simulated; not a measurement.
{"film": "Mo", "face": "Mo(110)", "precursor": "MoOCl4", "co_reactants": ["NH3", "H2"], "about": "A calculated cycle of thermal atomic layer deposition (ALD), in growth on one face of the film itself, so it says nothing of nucleation on another material. Its values are calculated, and use a measurement only where they say so. The precursor and the process may never have been tried, and volatility wasn't calculated. * marks an adsorbed species, (g) a gas and (s) a solid. Formulas show which atoms are joined, and no multiple bonds.", "caveat": "In rev-vdW-DF2's tests of this slab with Cl, CO and an adatom, a finer k-mesh than the energies' moved an energy of adsorption by up to 0.03 eV (1.5%), a wider cell (where the site was the same) by 0.02 eV (0.8%), and more held layers by 0.02 eV (0.9%), where the percentages are of those energies' mean size.", "series": ["Thermal ALD on Mo(110) with NH3 and then H2, in which the metal's precursor changes", "Thermal ALD on Mo(110) from MoOCl4, in which the co-reactant changes", "Thermal ALD from MoOCl4 and NH3 and then H2, in which the film or its face changes"], "conditions": "MoOCl4 at 10 Pa for 2 s, then NH3 at 100 Pa for 10 s, then H2 at 100 Pa for 10 s, each followed by 5 s in vacuum.", "method": {"slab": "The slab was cut from the crystal at rev-vdW-DF2's lattice (a = 3.149 Å), and is 6.7 Å thick, with its lowest 50% of atoms held.", "dft": "Plane-wave PAW DFT in our DFT code. Each adsorbed fragment and each step was calculated alone on a slab about 11 to 14 Å wide. Learned potentials proposed poses and paths, and rev-vdW-DF2 gave the structures and the adsorbates' harmonic vibrations. r²SCAN+rVV10, optB88-vdW and RPBE are single points on those. optB88-vdW is close kin to rev-vdW-DF2, so their agreement shows little. RPBE has no dispersion, and can leave a molecule unbound on those structures, which acts as a false barrier to its landing, so its kinetics means little for bulky precursors.", "network": "The steps were listed by rule: the loss of each ligand, the scissions of small fragments, chosen transfers of H and of ligands, and the ways to volatile products. A step outside that list may be faster. A metal complex or silane that any of our cycles doses is taken only in the pose in which it lands, even where a step makes it on the face. Some have a form that is lower by 0.2 to about 2 eV, so such a step can be far too slow.", "rates": "Harmonic transition-state theory, on the adsorbates' own modes less a saddle's lowest, with those under 50 cm⁻¹ raised to that, and ideal gases with their full entropy. There's no tunnelling, and equivalent paths count once. Diffusion and a molecule's landing in its adsorbed state are assumed to have no barrier. An atom joins or leaves a solid, with no barrier, as a bare adatom. On a flat face a lone one usually lies well above the solid, so the last ligand may leave more easily at a real step or island. A metal atom can also do so with one of the face's O, as at a kink, and in a further run with one halogen. Either can give etching, which may or may not be real. Where DFT's layers of a compound film's own elements, or of Al or Zn, gather into islands, atoms also pass straight between those and the solids, which can speed etching as well as growth, though a step's values are a lone adatom's. Other atoms first have to leave theirs.", "simulation": "Our own mean-field rate equations, with 15 sites a nm² and nothing fitted to measurements, ran from the clean face for up to 100 cycles. Residues can go on building up for thousands, so even a growth that isn't marked as still changing may later fall, or stop. By-products never return, one with a metal, Si or B but no C or H leaves no faster than its vapour pressure in that functional allows (where it isn't also a reactant, and the calculated solids and 100 Pa of O2 can make it up; RPBE's is often many powers of ten above the others', and can give false etching), and the face keeps its structure. In a cycle, residues stay on top and block the face, and a solid that their chemical potentials favour is only noted. The precursor was also run by itself, on the steps that all its cycles on this face share, and once more with its metal's carbides, nitrides, oxides and phosphides free to grow and one atomic layer of the film within reach. Any carbon of its own can also become graphite, with no barrier, in a third such run, and in no other. In those three its own O, and its N except on a nitride, are crowded as its other fragments are. No other solid has a surface of its own, so the model can miss the growth of an oxide that ends a real window. The cycles ended sooner only where they repeated exactly, or were very slow to integrate. Any others are marked as still changing if their deposit varied by over 5% plus 0.005 atoms a nm² in the last 30, unless they swing. A swing's mean can depend on the time steps. Bare foreign adatoms that are under 1e-20 a site name no solid, unless the face also holds islands of them, or bare carbon chains.", "crowding": "A fragment's binding weakens as in DFT's layers of it, or of one with the same two or more atoms other than H, and steeply beyond the densest, which a small cell can make too sharp for a large ligand. Any other, and NH3, is raised by the layer's spreading pressure times its van der Waals footprint, and if it's volatile by at most its binding. Any attraction in DFT's layers is left out, unless single atoms gather into islands. A gas with a calculated vapour pressure counts as volatile above 1e-4 Pa, a sharp switch that can itself start or stop the growth. Only this cycle's own layers lend their curves, so another cycle on this face may crowd the same fragment differently. A molecule that may lie on top of the layer takes almost no room, so one that evaporates slowly can pile up past a layer. A metal complex's saddle is raised as its reactants are, and any other by the mean of its two sides. There are no hydrogen bonds between unlike species, so NH3 and H2O are hindered too much. In 5678 of our rev-vdW-DF2 calculations of a fragment or a saddle in a layer of another, made after this rule was chosen, the mean rise was 0.52 eV, and 0.80 eV by this rule, whose mean error was 0.50 eV (77% of the rises' mean size). 40% of those layers were of O, CO, Cl or F, and 75% on pure metals. A full layer can jam, since a step's products need their whole size in it, which can give a false lack of growth. Growth can be very sensitive to those sizes: making one residue 7% smaller cut one cycle's a hundredfold, and giving fragments that differ only in H their own sizes, in place of one, moved some onsets by over 200 K, in several functionals alike. The model also assumes that H crowds only H, that bare metal atoms crowd only each other, that a co-reactant's own O, N, halogen, Si, B, Al or Zn species crowd only each other (but for O beside a halide or oxide precursor), and that all the rest crowd each other. In DFT's layers those groups do crowd each other. The assumption stands in for a real layer's defects and for reactions on top of it, so the groups' amounts can add up to more than a real face holds. One further run has a single group."}, "checks_against_measurements": ["This model missed our pass mark against published processes (70% of each outcome right, and temperatures within 50 K, better than guessing their median and 75% in order). So did an earlier version, whose cases guided its changes. It ran at its own doses, on flat faces, and is fitted to no case, but wasn't built blind to any. Growth counted, self-limited or not, at any temperature that the paper tried, unless one foreign solid stayed favoured. The figures are rev-vdW-DF2's. Its new cases are too few for a pass. Of 6 processes that grew the metal, it grew it in 3, but all of those are just old cases with one more dose. In 6 that grew an oxide or a nitride, it grew no metal, but nothing else either. For 7 precursors, its temperatures of decomposition were a mean 219 K from the published ones (42% of the absolute temperature; +162 K with its sign), or 120 K (23%; +40 K) if their carbon can become graphite, against 85 K for guessing their median. Many of the published ones are only upper bounds, and one is disputed. On the old cases, which are no test of the changes, it grew the metal in 19 of the 24 that did (RPBE in 4, and rev-vdW-DF2 in 2 if every adsorbate crowds every other), and wrongly in 3 of the 11 that didn't. It was off by 78 K (16%; +58 K) in 18 lowest reported temperatures of growth, against 47 K for guessing, and by 267 K (50%; +255 K) in 8 of decomposition, or 126 K (24%; +37 K) with graphite, against 86 K. Temperatures outside 50 to 650 °C count as those ends, and without graphite 9 of the 15 precursors didn't decompose below 650 °C. Most of the processes that grew the metal burn the ligands of Ru, Rh or Ir, and none confirms the model's growth from a chloride, or of a silicide or an aluminide.", "Against the tabulated enthalpies of 26 whole reactions of 12 precursors (halides, carbonyls and RuO₄), for each molecule of precursor, the mean absolute error was 1.57 eV (47% of the mean size) in rev-vdW-DF2, 1.59 (47%) in r²SCAN+rVV10, 1.94 (57%) in optB88-vdW and 1.76 (52%) in RPBE. Every one was too far uphill in every method, so the methods' spread doesn't show this error. VASP repeated three of them in all but RPBE, and was a further 0.05 to 0.36 eV uphill (2% to 13% of the error). In rev-vdW-DF2, 93 differences between them of over 0.3 eV (5.1 on average) were 15% off, and 95% had the right sign. So rev-vdW-DF2 missed our pass mark (0.5 eV and 15%). For 3 that burn two precursors' ligands, the mean absolute error was 5.53 eV (8.9% of the mean size) in rev-vdW-DF2, 4.46 (7.1%) in r²SCAN+rVV10, 5.67 (9.1%) in optB88-vdW and 4.88 (7.8%) in RPBE. So rev-vdW-DF2 missed our pass mark (the same).", "Against 15 barriers of small molecules on Ru, Rh, Ir and NiAl, derived from measurements (three are those of functionals that match molecular beams, one of them RPBE), the mean absolute error was 0.41 eV (46% of the mean size) in rev-vdW-DF2, 0.50 (55%) in r²SCAN+rVV10, 0.35 (39%) in optB88-vdW and 0.16 (18%) in RPBE. On average rev-vdW-DF2 put the 7 from the gas 0.56 eV (77%) too low, the 5 splittings on the surface 0.29 eV (31%) too low and the 3 recombinations 0.28 eV (22%) too high. In rev-vdW-DF2, 29 differences between them of over 0.2 eV (0.87 on average) were 58% off, and 86% had the right sign. So rev-vdW-DF2 missed our pass mark (0.2 eV and 25%, with differences under 50% off and 85% right in sign). RPBE met it. Trends between faces are barely tested. No measured case had a halogen, a precursor or a large ligand, or was on Mo or a silicide.", "Against 9 binding energies of H, O and small molecules on Ru, Rh and Ir, derived from measurements, the mean absolute error was 0.33 eV (29% of the mean size) in rev-vdW-DF2, 0.49 (43%) in r²SCAN+rVV10, 0.33 (29%) in optB88-vdW and 0.29 (25%) in RPBE. In rev-vdW-DF2, all of them were too strong. RPBE's error is mostly that of NH₃ and two alkanes, which it binds too weakly or not at all. In rev-vdW-DF2, 7 differences between them of over 0.2 eV (0.61 on average) were 25% off, and 100% had the right sign. So rev-vdW-DF2 missed our pass mark (0.2 eV and 25%, with differences under 50% off and 85% right in sign). Trends between faces are barely tested. No measured case had a halogen, a precursor or a large ligand, or was on Mo or a compound."], "this_network": {"fragments": 36, "steps": {"with a saddle": 50, "with no saddle on their lowest proposed path": 4, "with an estimated top": 3, "dropped, since a fragment of theirs falls apart by itself": 4, "left out for want of a value": 1}, "layers": 9, "left_out": ["MoCl* + H* → Mo* + HCl*"]}, "how_steps_are_given": "Each functional's list is the reaction energy and the barrier (electronic, in eV), and log10 of the rate constant per second at 200, 300 and 400 °C. All are for the bare face, and count from reactants that lie apart, so crowding changes them. A rate is the constant times each reactant's coverage, and a landing's is for one site at its dose's pressure. The bonds and the prefactor are rev-vdW-DF2's, and the prefactor goes with the electronic barrier at 300 °C. The lists of fastest steps rank only scissions, chosen transfers and desorption, and not additions or most other reverse steps, which may be faster.", "cycle": {"simulation": "rev-vdW-DF2's at 400 °C", "outcome": "no growth of Mo, with solid MoN favoured", "route": "A closed route for one unit of film, which doesn't run at any useful rate. It's pieced together from the commonest steps in any of that simulation's cycles, with a preference for taking up a co-reactant and for ordinary by-products. On balance this route takes up no NH3.", "net": {"reaction": "MoOCl4(g) + 3 H2(g) → Mo(s) + 4 HCl(g) + H2O(g)", "electronic energy, and free energy at 200, 300 and 400 °C with each gas at 1 bar, in eV": {"rev-vdW-DF2": [0.8, 0.15, -0.02, -0.19], "r²SCAN+rVV10": [0.69, 0.04, -0.13, -0.3], "optB88-vdW": [1.15, 0.51, 0.33, 0.17], "RPBE": [0.68, 0.03, -0.14, -0.3]}, "agreement": "The functionals disagree on the sign at 300 °C, where they differ by up to 0.47 eV, or 303% of its mean size.", "by_other_methods": {"about": "Enthalpy at 298 K, partly from measurement. The gases and the solid's free atoms are in each method, in Gaussians, with rev-vdW-DF2's vibrations. The atoms condense by their elements' measured enthalpies of sublimation (CRC Handbook, 2000), and a compound forms from its elements in rev-vdW-DF2. It has no spin–orbit coupling, whose lowering of a heavy atom would put deposition further downhill. No rate or simulation uses it. Against the tabulated enthalpies of 12 reductions of gaseous halides and oxides by H₂, the mean absolute error was 0.46 eV (20% of the mean size) in ωB97M-V, 0.55 (23%) in ωB97M(2) and 0.35 (15%) in CCSD(T). So ωB97M-V missed our pass mark (0.5 eV and 15%). On the 26 reactions by which the slabs' methods were checked, the mean absolute error was 0.72 eV (21% of the mean size) in ωB97M-V, 0.85 (25%) in ωB97M(2) and 0.32 (9.4%) in CCSD(T). On the 3 that burn ligands, the mean absolute error was 1.68 eV (2.7% of the mean size) in ωB97M-V, 1.68 (2.7%) in ωB97M(2) and 0.32 (2.1%) in CCSD(T) (on the 1 that gave a value). No scored case had Rh or Ir.", "enthalpy_at_25_°C_eV": {"CCSD(T)": -0.89, "ωB97M-V": -1.28, "ωB97M(2)": -0.41}}}, "doses": [{"dose": "MoOCl4", "sum": "MoOCl4(g) + 4 H* → Mo(s) + 4 HCl(g) + O*", "steps": [{"step": "MoOCl4(g) → MoOCl4*", "rev-vdW-DF2": [-6.07, 0.0, 3.7, 3.7, 3.6], "r²SCAN+rVV10": [-6.79, 0.0, 3.7, 3.7, 3.6], "optB88-vdW": [-5.98, 0.0, 3.7, 3.7, 3.6], "RPBE": [-3.88, 0.0, 3.7, 3.7, 3.6]}, {"step": "MoOCl4* → MoCl4* + O*", "note": "In DFT further bonds parted beyond its top.", "rev-vdW-DF2": [-1.16, 0.16, 10.8, 11.0, 11.2], "r²SCAN+rVV10": [-1.18, 0.18, 10.5, 10.8, 11.0], "optB88-vdW": [-1.22, 0.12, 11.1, 11.4, 11.5], "RPBE": [-1.12, 0.12, 11.1, 11.3, 11.5], "bonds_at_the_saddle": "Mo–O 2.56 Å", "log10_prefactor": 12.4}, {"step": "MoCl4* → MoCl2* + 2 Cl*, with no saddle by assumption", "note": "Many starts of MoCl4* fell apart as they relaxed on the learned potential PET-MAD, so the simulation lets it split and rejoin with no saddle, beside any path that has one. DFT didn't test that.", "reaction_energy_eV": {"rev-vdW-DF2": -0.99, "r²SCAN+rVV10": -0.95, "optB88-vdW": -0.99, "RPBE": -1.17}}, {"step": "MoCl2* → MoCl* + Cl*", "rev-vdW-DF2": [0.04, 0.38, 8.8, 9.5, 10.0], "r²SCAN+rVV10": [-0.01, 0.35, 9.1, 9.8, 10.2], "optB88-vdW": [0.06, 0.4, 8.6, 9.3, 9.9], "RPBE": [0.11, 0.49, 7.7, 8.6, 9.2], "bonds_at_the_saddle": "Mo–Cl 2.88 Å", "log10_prefactor": 12.8}, {"step": "MoCl* → Mo* + Cl*", "rev-vdW-DF2": [-0.3, 0.09, 11.7, 11.9, 12.0], "r²SCAN+rVV10": [-0.32, 0.08, 11.8, 12.0, 12.1], "optB88-vdW": [-0.28, 0.09, 11.7, 11.9, 12.0], "RPBE": [-0.19, 0.14, 11.2, 11.5, 11.6], "bonds_at_the_saddle": "Mo–Cl 2.72 Å", "log10_prefactor": 12.7}, {"step": "Mo* → Mo(s)", "reaction_energy_eV": {"rev-vdW-DF2": -1.12, "r²SCAN+rVV10": -1.18, "optB88-vdW": -1.03, "RPBE": -0.99}}, {"step": "H* + O* → OH*", "times": "4", "rev-vdW-DF2": [1.12, 1.76, -4.9, -1.6, 0.7], "r²SCAN+rVV10": [1.17, 1.86, -5.9, -2.5, 0.0], "optB88-vdW": [1.12, 1.82, -5.4, -2.1, 0.3], "RPBE": [1.11, 1.74, -4.6, -1.4, 0.8], "bonds_at_the_saddle": "O–H 1.16 Å", "log10_prefactor": 13.9}, {"step": "Cl* + OH* → HCl* + O*", "times": "4", "note": "Its lowest proposed path had no saddle. Any further barrier is the height of a pose on that path over the lowest one.", "rev-vdW-DF2": [1.37, 1.37, 1.0, 3.4, 5.0], "r²SCAN+rVV10": [1.51, 1.51, -0.5, 2.2, 4.0], "optB88-vdW": [1.35, 1.35, 1.2, 3.6, 5.2], "RPBE": [1.16, 1.16, 2.9, 4.9, 6.3], "log10_prefactor": 15.4}, {"step": "HCl* → HCl(g)", "times": "4", "rev-vdW-DF2": [0.36, 0.36, 10.5, 11.1, 11.4], "r²SCAN+rVV10": [0.43, 0.43, 9.8, 10.4, 10.9], "optB88-vdW": [0.37, 0.37, 10.4, 11.0, 11.3], "RPBE": [-0.06, 0.0, 13.0, 13.1, 13.1], "log10_prefactor": 14.2}]}, {"dose": "H2", "sum": "3 H2(g) + O* → H2O(g) + 4 H*", "steps": [{"step": "H2(g) → H2*", "times": "3", "rev-vdW-DF2": [-0.4, 0.0, 5.8, 5.7, 5.7], "r²SCAN+rVV10": [-0.49, 0.0, 5.8, 5.7, 5.7], "optB88-vdW": [-0.35, 0.0, 5.8, 5.7, 5.7], "RPBE": [-0.21, 0.0, 5.8, 5.7, 5.7]}, {"step": "H2* → 2 H*, with no saddle by assumption", "times": "3", "note": "Many starts of H2* fell apart as they relaxed on the learned potential PET-MAD, so the simulation lets it split and rejoin with no saddle, beside any path that has one. DFT didn't test that.", "reaction_energy_eV": {"rev-vdW-DF2": -1.01, "r²SCAN+rVV10": -1.13, "optB88-vdW": -0.99, "RPBE": -0.95}}, {"step": "H* + O* → OH*", "times": "2", "values": "as above"}, {"step": "2 OH* → H2O* + O*", "rev-vdW-DF2": [0.32, 0.55, 8.0, 8.9, 9.5], "r²SCAN+rVV10": [0.41, 0.61, 7.4, 8.4, 9.1], "optB88-vdW": [0.34, 0.58, 7.7, 8.6, 9.2], "RPBE": [0.06, 0.52, 8.4, 9.2, 9.7], "bonds_at_the_saddle": "O–H 1.19 Å, H–O 1.23 Å", "log10_prefactor": 13.7}, {"step": "H2O* → H2O(g)", "rev-vdW-DF2": [0.68, 0.68, 8.4, 9.4, 10.2], "r²SCAN+rVV10": [0.79, 0.79, 7.2, 8.5, 9.3], "optB88-vdW": [0.69, 0.69, 8.3, 9.4, 10.1], "RPBE": [0.29, 0.29, 12.5, 12.9, 13.1], "log10_prefactor": 15.4}]}]}, "competing_reactions": {"fastest_steps_of_each_reactant_and_ligand": {"MoOCl4*": [{"step": "MoOCl4* → MoOCl2* + 2 Cl*, with no saddle by assumption", "note": "Many starts of MoOCl4* fell apart as they relaxed on the learned potential PET-MAD, so the simulation lets it split and rejoin with no saddle, beside any path that has one. DFT didn't test that.", "reaction_energy_eV": {"rev-vdW-DF2": -1.42, "r²SCAN+rVV10": -1.4, "optB88-vdW": -1.46, "RPBE": -1.45}}, {"step": "MoOCl4* → MoOCl3* + Cl*", "rev-vdW-DF2": [-1.06, 0.0, 12.2, 12.2, 12.2], "r²SCAN+rVV10": [-1.11, 0.0, 12.3, 12.3, 12.3], "optB88-vdW": [-1.06, 0.0, 12.3, 12.3, 12.3], "RPBE": [-0.89, 0.0, 12.3, 12.3, 12.3], "bonds_at_the_saddle": "Mo–Cl 2.58 Å", "log10_prefactor": 12.3}, {"step": "MoOCl4* → MoCl4* + O*", "values": "as above"}, {"step": "MoOCl4* → MoOCl4(g)", "rev-vdW-DF2": [6.07, 6.07, -46.6, -35.5, -27.7], "r²SCAN+rVV10": [6.79, 6.79, -54.3, -41.8, -33.1], "optB88-vdW": [5.98, 5.98, -45.6, -34.7, -27.0], "RPBE": [3.88, 3.88, -23.3, -16.2, -11.3], "log10_prefactor": 17.9}], "NH3*": [{"step": "NH3* + N* → NH2* + NH*", "rev-vdW-DF2": [-0.63, 0.58, 7.3, 8.1, 8.7], "r²SCAN+rVV10": [-0.65, 0.62, 7.0, 7.8, 8.4], "optB88-vdW": [-0.62, 0.6, 7.1, 7.9, 8.5], "RPBE": [-0.45, 0.7, 6.1, 7.1, 7.8], "bonds_at_the_saddle": "N–H 1.22 Å, N–H 1.45 Å", "log10_prefactor": 13.2}, {"step": "NH3* → NH2* + H*", "rev-vdW-DF2": [-0.83, 0.76, 5.8, 6.9, 7.7], "r²SCAN+rVV10": [-0.9, 0.78, 5.7, 6.8, 7.6], "optB88-vdW": [-0.82, 0.82, 5.2, 6.4, 7.3], "RPBE": [-0.65, 0.92, 4.1, 5.5, 6.5], "bonds_at_the_saddle": "N–H 1.33 Å", "log10_prefactor": 13.6}, {"step": "NH3* → NH3(g)", "rev-vdW-DF2": [1.12, 1.12, 4.3, 6.2, 7.5], "r²SCAN+rVV10": [1.21, 1.21, 3.3, 5.4, 6.8], "optB88-vdW": [1.12, 1.12, 4.3, 6.2, 7.4], "RPBE": [0.67, 0.67, 9.1, 10.2, 10.8], "log10_prefactor": 16.0}], "H2*": [{"step": "H2* → 2 H*", "rev-vdW-DF2": [-1.01, 0.07, 12.9, 12.9, 13.0], "r²SCAN+rVV10": [-1.13, 0.05, 13.0, 13.1, 13.1], "optB88-vdW": [-0.99, 0.09, 12.7, 12.8, 12.8], "RPBE": [-0.95, 0.07, 12.9, 12.9, 12.9], "bonds_at_the_saddle": "H–H 1.02 Å", "log10_prefactor": 13.5}, {"step": "H2* → H2(g)", "rev-vdW-DF2": [0.4, 0.4, 10.5, 11.1, 11.6], "r²SCAN+rVV10": [0.49, 0.49, 9.5, 10.3, 10.9], "optB88-vdW": [0.35, 0.35, 11.0, 11.6, 11.9], "RPBE": [0.21, 0.21, 12.6, 12.8, 13.0], "log10_prefactor": 14.7}]}, "the_precursor_alone": {"about": "One dose and purge of the precursor on the clean face at 400 °C, in rev-vdW-DF2's simulation.", "gases_given_off_less_taken_up_per_nm2": {"MoOCl4(g)": -16, "MoCl4(g)": 13, "Cl2(g)": 4.3, "MoOCl3(g)": 1.4, "MoO2Cl2(g)": 0.037}, "left_on_each_nm2": {"O*": 14}, "doubt": "For its gases to leave at 400 °C, the model's crowding has to weaken their binding: MoCl4's by at least 3.1 eV, Cl2's by at least 3.7 eV and MoOCl3's by at least 2.6 eV. On a real face they may stay, or react in another way.", "one_of_its_routes": "MoOCl4(g) → MoCl4(g) + O*", "steps": [{"step": "MoOCl4(g) → MoOCl4*", "values": "as above"}, {"step": "MoOCl4* → MoCl4* + O*", "values": "as above"}, {"step": "MoCl4* → MoCl4(g)", "rev-vdW-DF2": [5.74, 5.74, -42.1, -31.6, -24.3], "r²SCAN+rVV10": [5.91, 5.91, -43.9, -33.1, -25.5], "optB88-vdW": [5.64, 5.64, -41.0, -30.7, -23.5], "RPBE": [3.59, 3.59, -19.2, -12.7, -8.2], "log10_prefactor": 18.9}]}, "by_thermodynamics": {"about": "Each reactant's most favourable overall reaction by itself or with the film, whatever its rate, among the calculated solids and this network's gases, by rev-vdW-DF2's free energy at 300 °C.", "MoOCl4": {"reaction": "3/2 Mo(s) + MoOCl4(g) → 2 MoCl2(s) + 1/2 MoO2(s)", "electronic energy, and free energy at 200, 300 and 400 °C with each gas at 1 bar, in eV": {"rev-vdW-DF2": [-2.94, -1.76, -1.53, -1.3], "r²SCAN+rVV10": [-3.42, -2.24, -2.01, -1.78], "optB88-vdW": [-3.24, -2.06, -1.83, -1.6], "RPBE": [-1.34, -0.16, 0.08, 0.31]}, "agreement": "The functionals disagree on the sign at 300 °C, where they differ by up to 2.09 eV, or 153% of its mean size."}, "NH3": {"reaction": "2 Mo(s) + NH3(g) → Mo2N(s) + 3/2 H2(g)", "electronic energy, and free energy at 200, 300 and 400 °C with each gas at 1 bar, in eV": {"rev-vdW-DF2": [-0.29, -0.78, -0.82, -0.86], "r²SCAN+rVV10": [-0.12, -0.61, -0.64, -0.69], "optB88-vdW": [-0.35, -0.84, -0.88, -0.92], "RPBE": [0.37, -0.12, -0.16, -0.2]}, "agreement": "The functionals agree on the sign at 300 °C, where they differ by up to 0.72 eV, or 115% of its mean size."}, "H2": "none"}, "decomposition_in_the_gas": {"method": "Single points in Gaussian bases in our DFT code, on PBE0-D3(BJ) structures, for the single steps that a search with the learned potential OrbMol-v2 found likeliest. Saddles have transition-state theory's rates, and bonds that break without one a ceiling, from rejoining at every collision. The rates are for 10 Pa of the vapour in 100 Pa of N2, and are forward ones alone, so less is lost where the products rejoin. Surfaces, chains and routes of several steps aren't counted, and can be far faster. Against 5 measured rates of silanes' and aluminium alkyls' eliminations at high pressure, the rates were off by a mean factor of 18.1 in ωB97M-V, 19.8 in PBE0-D3(BJ) and 86.0 in r²SCAN-D4. As free-energy barriers, in ωB97M-V, 8 differences between them of over 0.2 eV (0.68 on average) were 29% off, and 100% had the right sign. So ωB97M-V missed our pass mark (tenfold, with differences under 50% off and 85% right in sign). No transition metal's rate was checked, nor the slowing at low pressure. These rates aren't in the simulation.", "MoOCl4": {"fastest_at_400_°C": "MoOCl4 → MoOCl3 + Cl", "log10 of a ceiling on the calculated channels' forward rate per second at 200, 300 and 400 °C": {"ωB97M-V": [-3.8, -0.9, 1.0], "PBE0-D3(BJ)": [-5.6, -2.3, -0.1], "r²SCAN-D4": [-8.2, -4.3, -1.8], "ωB97M(2)": [-5.7, -2.4, -0.2], "CCSD(T)": [-4.7, -1.6, 0.4]}}, "NH3": {"fastest_at_400_°C": "NH3 → NH2 + H", "log10 of a ceiling on the calculated channels' forward rate per second at 200, 300 and 400 °C": {"ωB97M-V": [-38.2, -29.6, -23.6], "PBE0-D3(BJ)": [-36.8, -28.6, -22.7], "r²SCAN-D4": [-36.3, -28.1, -22.3], "ωB97M(2)": [-38.4, -29.8, -23.8], "CCSD(T)": [-37.9, -29.4, -23.5]}}, "H2": {"fastest_at_400_°C": "H2 → 2 H", "log10 of a ceiling on the calculated channels' forward rate per second at 200, 300 and 400 °C": {"ωB97M-V": [-39.8, -31.6, -25.8], "PBE0-D3(BJ)": [-38.0, -30.1, -24.5], "r²SCAN-D4": [-39.4, -31.3, -25.6], "ωB97M(2)": [-39.8, -31.6, -25.8], "CCSD(T)": [-40.2, -31.9, -26.1]}}}}, "simulated_growth": {"about": "Simulated every 25 °C. Growth is the metal's atoms a nm² in the last cycle, and counts from 0.15. It's unlimited, as in chemical vapour deposition, if it's over 30 or if a dose of the precursor by itself still deposits over a quarter as much after 200 to 1,900 s of it, on the shared steps, which lack any traps or routes that this cycle's add. That deposit may then still be changing, by tenfold or more. What one reactant deposits otherwise is named at about that share, and etching is a net loss of the metal. Such rates assume an endless supply of gas. Self-limited growth needn't be saturated, since the cycle may clear the residues that stop a reactant by itself. A window is where growth is self-limited, the metal's share of the deposit is within 9 at.% of the film's, the precursor doesn't go on depositing with its residues, and no foreign solid is named. One is named only if it's favoured at the end of every dose (in unlimited growth, of the precursor's), among the elements and the incomplete set of compounds, nearly all binary, that were calculated. The face also has to hold over one atom a nm² of each of its foreign elements, even if only in whole ligands, so a solid may be favoured within a window too. Of several, the one that gains most for each of its atoms is named, though another may be more stable. All four functionals put every checked deposition from a halide, a carbonyl or RuO4 too far uphill, by about half of its enthalpy's mean size, so a lack of growth, or etching, may be false even where they agree.", "doubt": "Near or below the simulated amounts of O*, DFT's layers rebuild the face or react, so their saturation is unsure, and a real face may go on reacting.", "rev-vdW-DF2": {"outcomes": {"50 to 100 °C": "no growth of Mo, with solid MoCl2 favoured", "125 to 300 °C": "no growth of Mo, with solid MoO2 favoured", "325 to 400 °C": "no growth of Mo, with solid MoN favoured", "425 °C": "no growth of Mo, with solid MoO2 favoured", "450 to 650 °C": "no growth of Mo"}, "°C": [100, 150, 200, 250, 300, 350, 400], "Mo in a cycle": [0, 0, 0, 0, 0, 0, 0], "Mo from the precursor alone": [0, 0, 0, 0, 0, 0, 0], "at_400_°C_where_the_cycles_give_no_growth": {"left_on_each_nm2": {"O*": 14, "N*": 8.2}}}, "r²SCAN+rVV10": {"outcomes": {"50 to 325 °C": "no growth of Mo, with solid MoO2 favoured", "350 to 450 °C": "no growth of Mo, with solid MoN favoured", "475 to 650 °C": "no growth of Mo"}, "°C": [100, 150, 200, 250, 300, 350, 400], "Mo in a cycle": [0, 0, 0, 0, 0, 0, 0], "Mo from the precursor alone": [0, 0, 0, 0, 0, 0, 0], "at_400_°C_where_the_cycles_give_no_growth": {"left_on_each_nm2": {"O*": 14, "N*": 10}}}, "optB88-vdW": {"outcomes": {"50 to 100 °C": "no growth of Mo, with solid MoCl2 favoured", "125 to 500 °C": "no growth of Mo, with solid MoO2 favoured", "525 to 650 °C": "no growth of Mo"}, "°C": [100, 150, 200, 250, 300, 350, 400], "Mo in a cycle": [0, 0, 0, 0, 0, 0, 0], "Mo from the precursor alone": [0, 0, 0, 0, 0, 0, 0], "at_400_°C_where_the_cycles_give_no_growth": {"left_on_each_nm2": {"O*": 14, "N*": 8.1}}}, "RPBE": {"outcomes": {"50 to 375 °C": "no growth of Mo, with solid Mo4O11 favoured", "400 to 625 °C": "no growth of Mo", "650 °C": "etching"}, "°C": [100, 150, 200, 250, 300, 350, 400], "Mo in a cycle": [0, 0, 0, 0, 0, 0, 0], "Mo from the precursor alone": [0, 0, 0, 0, 0, 0, 0], "at_400_°C_where_the_cycles_give_no_growth": {"left_on_each_nm2": {"O*": 14, "N*": 7.7}}}, "rev-vdW-DF2, if every adsorbate crowds every other": {"50 to 100 °C": "no growth of Mo, with solid MoCl2 favoured", "125 to 475 °C": "no growth of Mo, with solid MoO2 favoured", "500 to 650 °C": "no growth of Mo"}, "rev-vdW-DF2, if a metal atom can join or leave the film with one halogen, as at a kink": {"50 to 100 °C": "no growth of Mo, with solid MoCl2 favoured", "125 to 300 °C": "no growth of Mo, with solid MoO2 favoured", "325 to 400 °C": "no growth of Mo, with solid MoN favoured", "425 °C": "no growth of Mo, with solid MoO2 favoured", "450 to 650 °C": "no growth of Mo"}}, "one_simulated_cycle": {"about": "Cycle 3 of rev-vdW-DF2's simulation at 400 °C, on each nm². Only the largest amounts are given.", "doses": [{"dose": "MoOCl4", "gases_given_off_less_taken_up": {"N2(g)": 0.041, "MoOCl4(g)": -0.03, "MoCl4(g)": 0.029}, "left_after_its_purge": {"O*": 14, "N*": 8.1}}, {"dose": "NH3", "gases_given_off_less_taken_up": {"H2(g)": 2.7, "NH3(g)": -1.8, "N2(g)": 0.61}, "left_after_its_purge": {"O*": 14, "N*": 8.7}}, {"dose": "H2", "gases_given_off_less_taken_up": {"N2(g)": 0.25, "H2(g)": -0.029, "H2O(g)": 0.029}, "left_after_its_purge": {"O*": 14, "N*": 8.2}}]}, "simulated_window_up_to_400_°C": {"rev-vdW-DF2": "none", "r²SCAN+rVV10": "none", "optB88-vdW": "none", "RPBE": "none", "agreement": "No functional has one.", "rev-vdW-DF2, if every adsorbate crowds every other": "none", "rev-vdW-DF2, if the steps whose tops weren't found have no barrier": "none", "rev-vdW-DF2, if a metal atom can join or leave the film with one halogen, as at a kink": "none"}}